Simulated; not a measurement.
{"formula": "LaRu2As2", "space_group": "I4/mmm", "property": "dilute substitutional solute", "of": {"solute": "Mn"}, "method": {"name": "r²SCAN supercell, relaxed in a fixed cell and corrected for its strain", "program": "dft", "known_error": "In pure non-magnetic metals, plain r²SCAN missed 22 measured heats of solution by 0.13 eV on average and up to 0.5, 32 changes of volume by 0.6 Å³ and up to 3.8, with transition metals' the worst, and 18 bindings with a vacancy by 0.07 eV and up to 0.2, and all three heats at saturation were 0.3 to 0.7 eV too high; no compound was checked."}, "notes": ["One atom of Mn took the place of one of Ru or La or As in a supercell of 50 atoms that repeats every 9.3 Å, and the atoms were relaxed in the fixed cell. Each of three unlike sites was calculated."], "caution": "Some of these results are doubtful; see the notes after them.", "values": {"replaces": "Ru", "heat_of_solution_from_its_element_eV": 0.43, "chemical_potential_of_the_replaced_atom_for_that_heat_from_its_element_eV": 0.0, "heat_of_solution_at_saturation_eV": 0.91, "change_of_volume_Å3_per_solute_atom": -1.2, "solute_moment_μB": 3.3}, "structure": {"cell": {"a": 4.175, "c": 10.941}, "sites": [["La", "2a", 0, 0, 0], ["Ru", "4d", 0, 0.5, 0.25], ["As", "4e", 0, 0, 0.362]], "relaxed_in": "r²SCAN", "starting_structure": "a calculated one from the Materials Project"}, "ground_state": {"method": "r²SCAN", "program": "dft", "energy_above_hull_meV_per_atom": 8, "magnetic_order": "none"}, "notes_on_the_results": {"notes": ["Its heat of solution on Ru is 0.43 eV, counted from antiferromagnetic δ-Mn (space group Im-3m, lower in r²SCAN than its usual form). That is for the growth of the host that favours the solute most, with a chemical potential, counted from the element at 0 K, of 0.00 eV for Ru, in equilibrium with elemental Ru. The heat would be 0.47 eV on La and 0.92 eV on As, in the growth that favours each. At saturation the heat on Ru is 0.91 eV, with chemical potentials, counted from the elements at 0 K, of −0.48 eV for Mn and 0.00 eV for Ru, in equilibrium with elemental Ru, solid RuAs₂ from the Materials Project and solid MnRuAs from the Materials Project. The higher the heat at saturation, the less dissolves.", "With the Mn on Ru, relaxing moves the nearest atoms: 4 As by 0.06 Å outwards. The Mn stays on the site, and as nearest neighbours has 4 As at 2.48 Å and 4 Ru at 2.89 Å. By the cell's stress and the host's bulk modulus, each atom of Mn would shrink the crystal by 1.2 Å³, or 6% of a mean atom's volume. The Mn has a moment of 3.26 μB. A real solute's may fluctuate or be screened, which this calculation can't show, and its size and heat depend on it. The cell has a net moment of 2.75 μB, along the solute's. The host's largest moments, up to 0.10 μB, are on 4 Ru at 3.0 Å from the solute's site.", "On La the Mn would change the volume by −3.7 Å³, ends 0.83 Å off the site, has a moment of 4.26 μB, and has 4 Ru at 2.74 Å and 5 As at 3.08 Å. On As it would change the volume by −0.2 Å³, has a moment of 3.56 μB, and has 4 Ru at 2.52 Å and 1 As at 2.57 Å.", "No site between the atoms was calculated. Each cell was relaxed again after the Mn had been pushed 0.3 Å off its place, so that no symmetry could hold it. That lowered the cell's energy by 0.21 eV for the lone Mn on La, and the results above are for that form. A lower form may still have been missed. Zero-point motion and the entropy of vibrations are left out."]}, "run_times": {"this_property": ["Choice of a supercell: 3 s on 16 vCPUs (AMD EPYC).", "r²SCAN single point, 12 runs: from 28 s (5 atoms, 1,680 k-points) to 17 min (50 atoms, 168 k-points, spin-polarised) on 16 vCPUs (Intel Xeon), summing to 69 min.", "r²SCAN relaxation in a fixed cell, 13 runs (50 atoms, 18 k-points): from 40 s (5 steps) to 5.7 min (spin-polarised, 8 steps) on 16 vCPUs (Intel Xeon), summing to 36 min.", "Together these used 28 vCPU-hours.", "Its runs, timed or not, include those on the perfect crystal, but not any shared ones behind its elements' energies and its competing phases."]}}